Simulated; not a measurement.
{"formula": "Rh5PtGa4", "space_group": "P4/mmm", "property": "electric field gradients and quadrupole couplings", "method": {"name": "r²SCAN", "program": "dft", "known_error": "In our tests on 74 crystals, none a known magnet or with a U, 83 quadrupole couplings lay typically 10% from the measured ones, but small ones can be far off, and in four salts with nearly degenerate d orbitals Fe's Mössbauer splittings were mostly 1.6 to 3 times too large."}, "notes": ["Spin–orbit coupling is left out, which can move the gradients at and beside Pt. In our tests it moved some heavy elements' by next to nothing, and Bi's in Bi₂Se₃ by over half.", "The gradients are those of the magnetic state, whose order, uneven filling of the orbitals or slight distortion can give a site a gradient or an asymmetry that the structure's symmetry forbids."], "caution": "Some of these results are doubtful; see the notes after them.", "values": {"sites": null}, "structure": {"cell": {"a": 2.961, "c": 15.717}, "sites": [["Rh", "1a", 0, 0, 0], ["Rh", "2g", 0, 0, 0.191], ["Rh", "2g", 0, 0, 0.3811], ["Pt", "1d", 0.5, 0.5, 0.5], ["Ga", "2h", 0.5, 0.5, 0.0974], ["Ga", "2h", 0.5, 0.5, 0.2933]], "relaxed_in": "r²SCAN", "starting_structure": "a calculated one from the Alexandria database"}, "ground_state": {"method": "r²SCAN", "program": "dft", "energy_above_hull_meV_per_atom": 29, "magnetic_order": "ferromagnetic", "kind_of_order_is_decided_in_this_method": false}, "notes_on_the_results": {"notes": ["The gradients are for atoms at rest. Vzz is the tensor's principal value of largest size, in 10²¹ V/m², and η its asymmetry. A site's number counts its element's sites in the structure's order. None is given as a value, since a gradient at Pt didn't settle.", "The gradient at Pt didn't settle, since its Vzz of about +0.20 changes by 0.39 on a coarser mesh of k-points.", "Vzz at other sites: Rh1 +0.84, Rh2 +1.36, Rh3 +0.33, Ga1 −0.08, Ga2 +0.67.", "At another element's site that isn't called unsure, a coarser mesh of k-points may change the gradient by up to a quarter, or by 0.04 × 10²¹ V/m² where it is small.", "The remaining notes are on the crystal's structure and ground state.", "The magnetic order is undecided, since the lowest states are too close to rank with confidence. DFT often gives a metal weak moments that the real one lacks, so this one's may not be real.", "Spin–orbit coupling takes the ground state's largest spin moment from 0.21 to 0.03 μB."]}, "run_times": {"this_property": ["r²SCAN single point with electric field gradients, 2 runs (10 atoms, spin-polarised, 800 eV cutoff): 1.7 min (1,350 k-points) and 3.5 min (2,904 k-points) on 16 vCPUs (AMD EPYC)."]}}